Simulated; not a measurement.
{"what": "the Hf 4f and O 1s XPS lines at a defect", "defect": "a vacancy of O", "place": "4.2 Å into the amorphous HfO₂ from interface 2, the lower (001) face of Si under HfO₂", "stack": "HfO₂ on Si(001)", "series": ["XPS lines: the O vacancy in a stack of HfO₂ on Si(001), by its depth at interface 2, the lower (001) face of Si under HfO₂"], "model": "The clean cell has 237 atoms and is 10.9 × 10.9 Å in the plane. It repeats 17 Å of Si and 14 Å of amorphous HfO₂, with no vacuum. The cell is a periodic stack of 17 Å of Si(001), at its own r²SCAN lattice in the plane, and 14 Å of amorphous HfO₂, of about 10.0 g/cm³. The channel's two faces have 24 Si–O and 4 Si–H bonds, and 2 Si–Si between their own atoms. The film has just enough oxygen to close every shell. The learned potentials NEP89 and PET-MAD melted the film and cooled it over about 160 ps, with restraints that kept the faces' chosen bonds, the layers and a small dipole, and kept it from crystallising. It was chosen from several such quenches for a clean gap and a weak field in the channel, in r²SCAN. r²SCAN made and undid 24 defects in it, to let it settle, and relaxed its atoms and its period. A real interface has many local structures, and this is only one model.", "method": "XPS binding energies by ΔSCF in VASP 6.6.1, with plane waves to 420 eV and PAW potentials, in the screened hybrid HSE06, the meta-GGA r²SCAN and the GGA PBEsol, each self-consistent. A binding energy is the total energy with one core electron taken from one atom, less the ground state's, with the atoms held. The valence electrons relax about the hole. The hole is spherical and has no spin, and the other core electrons are frozen, so there are no multiplets, spin–orbit splittings, satellites or widths. The structures were relaxed beforehand in our DFT code's HSE06. The runs have the one k-point (¼, ¼, ¼). The electron leaves the cell, and the hole's periodic images are removed by this study's own solution of Komsa and Pasquarello's model, with the layers' calculated optical permittivities. That leaves a lone hole at its nearest interface, with the thick layer on each side going on for ever, and with any layer of under 8.5 Å between them as it is. No layer has free carriers. The defect has the lowest form that a search found near its site, from starts that were built by rule or proposed by learned potentials. It's named as it was built, and its bonds show what it became. Only a few of the added and near atoms have a hole. Most near ones were picked for a bond to an added atom or for the largest change of their potential in our DFT code, so they aren't typical. Each charge has the spin that a search for lower electronic states found in our DFT code, and keeps it with the hole. Of the charges that stayed at the defect, those given are up to three that HSE06 has lowest as the Fermi level crosses the gap of Si, with the one at its top, and the neutral one of a bare O vacancy. None under −4 was tried, and those over +4 only for some impurities and added protons. The defect's own images are removed by that model too, with static permittivities, and its cell is lined up with the clean stack at the far atoms. The PAW files are H, Hf_sv_GW, O and Si_GW. VASP's warning from BRMIX comes once, as a charged cell's run starts from neutral atoms' densities, and is harmless there. Where mixing didn't settle, a run went on by direct minimisation, and any error from FEXCP is that first try's.", "known_errors": "Against measurements, this study's HSE06 values (r²SCAN's at metals) were off on average by 0.32 eV (28.4%) in 55 shifts of atoms at interfaces or defects (with the right sign in 50 of the 51 of 0.3 eV or more), 0.33 eV (12.1%) in 16 shifts between layers (with the right sign in 16 of the 16 of 0.3 eV or more) and 0.42 eV (42% of a typical shift of 1 eV) in 38 lines counted from another element's or from a metal's Fermi level. Our marks are 25% with nine right signs in ten for each of the first two groups, and 0.5 eV for the third. By those, the first misses. Without GeO₂'s values, whose miss led us to change Ge's PAW file, the first group was 0.29 eV (26.6%) off, and the first misses. 49 more measured values have no calculated one. A measured peak's assignment to a bonding is itself often inferred, and some were measured on another shell, as Ga's and Ge's 3d. Of the shifts in the first two groups, O's 12 were 0.50 eV (32.1%) off. As a test of the frozen core, HSE06's shifts between gas molecules were set against all-electron ΔSCF in PySCF: Hf 4f was, on average over 3 shifts, 0.29 eV (21%) too large; O 1s was, on average over 15 shifts, 0.02 eV (1%) off. In r²SCAN, a cell of twice the area moved six shifts in three clean stacks by up to 0.04 eV (4% of a shift of 1 eV), and a 4 × 4 mesh of k-points by up to 0.01. A shift between two layers includes this model's interface dipole. Its error can only be judged from the band offsets, which have the functional's own error too. In our DFT code's HSE06 its barrier for holes from Si into amorphous HfO₂, as a mean over its interfaces, is 0.20 eV (8%) under the median of 6 laboratories' measurements, which span 0.6 eV. Over this study's defects the size checks average 0.02, 0.03 and 0.07 eV at charges 0, ±1 and ±2 (about 9, 3 and 6% of the initial-state changes), though far-reaching forms have none. At ±3 and ±4, where few have one, the correction for the defect's images averages 0.4 eV (25%). No higher charge has one, so those are the least sure. ", "notes": ["With the defect in charge +2, the defect has rebonded, and left the site at which it was built; O187 lies 2.6 Å from its own site in the clean stack; O187 has moved onto the site of O196; 4 bonds beyond the defect's own atoms have formed or broken, so the changes include a rearrangement of the stack; in a cell of twice the area, where it may have relaxed to another form, the potential at these atoms differs by up to 0.36 eV in our DFT code's HSE06.", "A hole and its periodic images can pull an empty level under the filled ones, and the lowest state then has electrons in that level, which sudden photoemission need not put there. Where that happened or was likely, or the run didn't settle, the value is instead that of the state which direct minimisation reaches from the ground state's orbitals, with no empty bands, of which VASP warns. That is so in r²SCAN and PBEsol for Hf215 in the clean stack and Hf235 in the clean stack, and in PBEsol for Hf174 in the clean stack.", "No value is given where a run didn't converge or gave no result. That is so in HSE06 for Hf174 in charge +2.", "No value is given where the hole pulls an empty level under the filled ones, and draws electrons into it, which sudden photoemission need not do. That is so in r²SCAN and PBEsol for Hf174 in charge +2."], "conventions": "A shift is positive where the binding energy is higher, and counts from a layer's mean line in the clean stack: Hf 4f and O 1s from that of the amorphous HfO₂. A mean line is that of the layer's regular inner atoms, with their mean initial state and the mean screening of up to three of them. A shift's initial-state part is that of the core's Kohn–Sham level in the ground state, and its final-state part is the rest, which comes from how the hole is screened. Each binding energy is calculated as a difference from the same line in a gas, and put on an absolute scale by the measured O 1s at 539.9 eV in H₂O (as given in Huang, J. Chem. Theory Comput., 20, 7990, 2024). A shift uses no measured value. The valence edge of Si is its bulk's, at the layer's middle in the clean stack, in each functional's own bands, and a crystal's includes spin–orbit coupling. Its distance from this cell's last filled level is our DFT code's, with r²SCAN's for PBEsol. A measurement from the Fermi level is higher by that level's height over the edge. An IAO charge is an atom's charge in our DFT code's intrinsic atomic orbitals, in HSE06, without the hole. Atoms keep their numbers in the clean stack. A depth counts from the plane that divides two layers, which an interface's own atoms can lie on either side of. Interface 1 is the upper (001) face of Si under HfO₂. Interface 2 is the lower (001) face of Si under HfO₂. Added atoms follow the last. A change is an atom's binding energy with the defect, less its own in the clean stack. Places in Å count from the defect's centre, with z across the layers. In the model of the images the defect is three Gaussian charges of either sign, at that centre and 4 Å above and below it, which add up to its own and are fitted to the far atoms' levels. A size check is what a cell of twice the area, relaxed again, would add to a line's initial-state part, going by the potential at that atom in our DFT code's HSE06. The values don't include it.", "mean_lines_of_the_clean_stack": [{"line": "Hf 4f", "layer": "amorphous HfO₂", "inner_atoms": 27, "of_which_a_hole_counts_in_the_mean": 3, "shift_eV": "the zero", "Hf 4f binding energy from the valence edge of Si, less that of gaseous HfF₄ from the vacuum, eV": {"HSE06": -9.03, "r²SCAN": -8.69, "PBEsol": -8.5}, "standard_deviation_of_their_initial_state_shifts_in_PBEsol_eV": 0.25, "slope_of_the_layer's_initial_state_shifts_along_z_in_PBEsol_eV_per_nm": 0.28, "part of the line that is screening by the other layers, in the continuum model, eV": -0.06}, {"line": "O 1s", "layer": "amorphous HfO₂", "inner_atoms": 57, "of_which_a_hole_counts_in_the_mean": 3, "shift_eV": "the zero", "O 1s binding energy from the valence edge of Si, eV": {"HSE06": 529.99, "r²SCAN": 530.26, "PBEsol": 530.58}, "standard_deviation_of_their_initial_state_shifts_in_PBEsol_eV": 0.27, "slope_of_the_layer's_initial_state_shifts_along_z_in_PBEsol_eV_per_nm": 0.28, "part of the line that is screening by the other layers, in the continuum model, eV": -0.06}], "the_same_atoms_in_the_clean_stack": [{"atom": "Hf174", "place": "2.7 Å into the amorphous HfO₂ from interface 2", "bonds_angstrom": {"O121": 1.981, "O196": 2.048, "O187": 2.097, "O155": 2.119, "O134": 2.135, "O137": 2.31}, "iao_charge": 1.63, "Hf 4f shift, eV": {"HSE06": 0.09, "r²SCAN": 0.06, "PBEsol": 0.07}, "parts_of_PBEsol's_shift_eV": {"initial_state": 0.14, "final_state": -0.07}}, {"atom": "O187", "place": "4.3 Å into the amorphous HfO₂ from interface 2", "bonds_angstrom": {"Hf217": 2.043, "Hf174": 2.097, "Hf212": 2.231, "Hf235": 2.251}, "O 1s shift, eV": {"HSE06": 0.43, "r²SCAN": 0.41, "PBEsol": 0.43}, "parts_of_PBEsol's_shift_eV": {"initial_state": 0.37, "final_state": 0.06}}, {"atom": "O155", "place": "2.6 Å into the amorphous HfO₂ from interface 2", "bonds_angstrom": {"Hf143": 2.075, "Hf212": 2.075, "Hf174": 2.119}, "bond_angles_degrees": [103, 111, 113], "iao_charge": -0.77, "O 1s shift, eV": {"HSE06": -0.24, "PBEsol": -0.21}, "parts_of_PBEsol's_shift_eV": {"initial_state": -0.16, "final_state": -0.05}}, {"atom": "O198", "place": "5.2 Å into the amorphous HfO₂ from interface 2", "bonds_angstrom": {"Hf160": 2.026, "Hf179": 2.078, "Hf235": 2.129}, "bond_angles_degrees": [105, 106, 148], "iao_charge": -0.74, "O 1s shift, eV": {"HSE06": 0.3, "r²SCAN": 0.3, "PBEsol": 0.29}, "parts_of_PBEsol's_shift_eV": {"initial_state": 0.29, "final_state": 0.0}}], "with_the_defect": [{"charge": "+2", "net_spin_moment_mu_B": 0, "Fermi levels at which our DFT code's HSE06 has it lowest of the charges that stayed at the defect, in eV over the valence edge of Si where that layer comes nearest, in a gap of 1.13 eV": [0.0, 1.13], "place": "4.2 Å into the amorphous HfO₂ from interface 2", "new_bonds_angstrom": {"O128–Hf217": 2.25, "Hf165–O187": 2.12}, "broken_bonds_angstrom": {"O128–Hf215": 2.91, "O187–Hf212": 4.59, "O187–Hf217": 3.75}, "atoms_with_a_hole": [{"atom": "Hf174", "which": "2.0 Å from the defect's centre", "place": "2.6 Å into the amorphous HfO₂ from interface 2", "bonds_angstrom": {"O121": 1.942, "O155": 1.994, "O187": 2.008, "O137": 2.112, "O134": 2.261}, "iao_charge": 1.62, "size_check_eV": -0.26}, {"atom": "O187", "which": "0.1 Å from the defect's centre", "place": "4.3 Å into the amorphous HfO₂ from interface 2", "bonds_angstrom": {"Hf174": 2.008, "Hf165": 2.118, "Hf235": 2.127}, "bond_angles_degrees": [100, 111, 149], "iao_charge": -0.78, "parts_of_PBEsol's_shift_eV": {"initial_state": 0.68, "final_state": -0.02}, "parts_of_PBEsol's_change_eV": {"final_state": -0.08}, "size_check_eV": -0.36}, {"atom": "O155", "which": "3.3 Å from the defect's centre", "place": "3.0 Å into the amorphous HfO₂ from interface 2", "bonds_angstrom": {"Hf174": 1.994, "Hf212": 2.055, "Hf143": 2.318}, "bond_angles_degrees": [97, 108, 145], "iao_charge": -0.78, "parts_of_PBEsol's_shift_eV": {"initial_state": 0.84, "final_state": -0.11}, "parts_of_PBEsol's_change_eV": {"initial_state": 1.0, "final_state": -0.06}, "size_check_eV": -0.22}, {"atom": "O198", "which": "2.7 Å from the defect's centre", "place": "5.1 Å into the amorphous HfO₂ from interface 2", "bonds_angstrom": {"Hf160": 2.045, "Hf235": 2.091, "Hf179": 2.117}, "bond_angles_degrees": [104, 105, 147], "parts_of_PBEsol's_shift_eV": {"initial_state": 0.62, "final_state": -0.03}, "parts_of_PBEsol's_change_eV": {"final_state": -0.02}}], "near_atoms_angstrom": {"O187": [0.08, -0.03, -0.07], "Hf174": [0.05, -1.23, 1.55], "Hf165": [-0.46, 1.81, -0.96], "Hf235": [0.77, -1.08, -1.78], "O198": [2.53, -0.34], "O137": [-1.87, -1.79, 0.87], "O218": [0.11, 0.69, -2.67], "O134": [2.21, -0.58, 1.69], "O127": [-1.22, -1.5, -2.22], "O176": [-2.2, -1.69], "O230": [-0.98, 2.85, 0.72], "O222": [1.35, 2.75, -0.78], "O155": [1.16, -2.85, 1.21], "O121": [-0.19, -0.74, 3.41], "Hf179": [3.44, 0.71], "O231": [0.85, -3.15, -1.67], "Hf217": [-2.34, -2.72]}, "PBEsol's initial-state changes of the near atoms' lines, with no hole, eV": {"Hf174 4f": 0.4, "Hf165 4f": 0.29, "Hf235 4f": 0.37, "O230 1s": 0.34, "O222 1s": 0.27, "O155 1s": 1.0, "O121 1s": 0.57, "Hf179 4f": 0.46, "O231 1s": 0.86, "Hf217 4f": 0.49}}, {"charge": "0", "net_spin_moment_mu_B": 0, "Fermi levels at which our DFT code's HSE06 has it lowest of the charges that stayed at the defect, in eV over the valence edge of Si where that layer comes nearest, in a gap of 1.13 eV": "none", "place": "4.2 Å into the amorphous HfO₂ from interface 2", "atoms_with_a_hole": [{"atom": "Hf174", "which": "2.0 Å from the defect's centre", "place": "2.7 Å into the amorphous HfO₂ from interface 2", "bonds_angstrom": {"O121": 1.989, "O187": 2.079, "O134": 2.129, "O155": 2.146, "O137": 2.249}, "iao_charge": 1.32, "Hf 4f shift, eV": {"HSE06": -0.64, "PBEsol": -0.48}, "parts_of_PBEsol's_shift_eV": {"initial_state": 0.07, "final_state": -0.55}, "change_eV": {"r²SCAN": -0.69, "PBEsol": -0.55}, "parts_of_PBEsol's_change_eV": {"initial_state": -0.07, "final_state": -0.48}, "size_check_eV": -0.03}, {"atom": "O187", "which": "2.6 Å from the defect's centre", "place": "4.4 Å into the amorphous HfO₂ from interface 2", "bonds_angstrom": {"Hf217": 2.048, "Hf174": 2.079, "Hf235": 2.212, "Hf212": 2.273}, "iao_charge": -0.74, "O 1s shift, eV": {"HSE06": 0.4, "r²SCAN": 0.38, "PBEsol": 0.41}, "parts_of_PBEsol's_shift_eV": {"initial_state": 0.44, "final_state": -0.03}, "change_eV": {"HSE06": -0.03, "r²SCAN": -0.02, "PBEsol": -0.01}, "parts_of_PBEsol's_change_eV": {"initial_state": 0.07, "final_state": -0.08}, "size_check_eV": 0.0}, {"atom": "O155", "which": "3.7 Å from the defect's centre", "place": "2.6 Å into the amorphous HfO₂ from interface 2", "bonds_angstrom": {"Hf212": 2.064, "Hf143": 2.073, "Hf174": 2.146}, "bond_angles_degrees": [103, 111, 114], "iao_charge": -0.77, "O 1s shift, eV": {"HSE06": -0.36}, "parts_of_PBEsol's_shift_eV": {"initial_state": -0.16, "final_state": -0.15}, "change_eV": {"HSE06": -0.12, "r²SCAN": -0.12, "PBEsol": -0.1}, "parts_of_PBEsol's_change_eV": {"initial_state": -0.01, "final_state": -0.09}, "size_check_eV": -0.01}, {"atom": "O198", "which": "2.6 Å from the defect's centre", "place": "5.2 Å into the amorphous HfO₂ from interface 2", "bonds_angstrom": {"Hf160": 2.032, "Hf179": 2.053, "Hf235": 2.111}, "bond_angles_degrees": [105, 107, 146], "O 1s shift, eV": {"HSE06": 0.29, "r²SCAN": 0.3, "PBEsol": 0.29}, "parts_of_PBEsol's_shift_eV": {"initial_state": 0.38, "final_state": -0.09}, "change_eV": {"HSE06": 0.0, "r²SCAN": 0.0, "PBEsol": 0.0}, "parts_of_PBEsol's_change_eV": {"initial_state": 0.09, "final_state": -0.09}, "size_check_eV": -0.03}], "near_atoms_angstrom": {"Hf174": [0.13, -1.38, 1.5], "Hf165": [-0.51, 1.77, -0.95], "Hf235": [0.58, -1.25, -1.79], "O198": [2.34, -0.39, -1.0], "O187": [-0.15, -2.58, -0.18], "O218": [0.01, 0.64, -2.66], "O134": [2.13, -0.67, 1.67], "O137": [-2.09, -1.62, 1.2], "O176": [-2.27, 1.01, -1.63], "O222": [1.32, 2.67], "O230": [-1.02, 2.87, 0.7], "O127": [-1.38, -1.6, -2.33], "Hf179": [3.2, 0.62, 0.57], "Hf217": [-2.13, -2.69, -0.67], "O121": [-0.12, -0.86, 3.4], "O155": [1.48, -3.05, 1.56], "O202": [2.64, 2.44, 1.46]}, "PBEsol's initial-state changes of the near atoms' lines, with no hole, eV": {"Hf174 4f": -0.07, "Hf165 4f": 0.2, "Hf235 4f": -0.26, "O198 1s": 0.09, "O187 1s": 0.07, "O218 1s": 0.05, "O134 1s": 0.04, "O137 1s": 0.13, "O176 1s": 0.08, "O222 1s": 0.09, "O230 1s": 0.07, "O127 1s": 0.01, "Hf179 4f": -0.05, "Hf217 4f": 0.03, "O121 1s": -0.06, "O155 1s": -0.01, "O202 1s": 0.05}}], "agreement_of_the_functionals_on_the_changes": {"margin": 0.1, "all methods": {"on_each_atom's_sign": {"agree": 4, "disagree": 0, "too_close_to_tell": 3}, "on_each_pair's_order": {"agree": 17, "disagree": 0, "too_close_to_tell": 4}}, "r²SCAN against HSE06": {"on_each_atom's_sign": {"agree": 5, "disagree": 0, "too_close_to_tell": 2}, "on_each_pair's_order": {"agree": 18, "disagree": 0, "too_close_to_tell": 3}, "mean_difference": 0.0, "mean_absolute_difference_as_percent_of_the_mean_size": 3.8, "mean_absolute_difference_in_changes_between_atoms_as_percent_of_their_mean_size": 3.8}, "PBEsol against HSE06": {"on_each_atom's_sign": {"agree": 4, "disagree": 0, "too_close_to_tell": 3}, "on_each_pair's_order": {"agree": 17, "disagree": 0, "too_close_to_tell": 4}, "mean_difference": -0.00429, "mean_absolute_difference_as_percent_of_the_mean_size": 18.0, "mean_absolute_difference_in_changes_between_atoms_as_percent_of_their_mean_size": 17.6}}, "median minutes for one hole on 32 CPUs, with each functional starting from the last one's orbitals": {"PBEsol": 6.6, "r²SCAN": 7.8, "HSE06": 37.2}, "run_times": ["single points of the ground state in VASP, in PBEsol, then r²SCAN, then HSE06, 3 runs (236 to 237 atoms): 3,259 to 8,023 s each on 32 vCPUs (AMD EPYC, Intel Xeon).", "single points with a core hole in VASP, in PBEsol, then r²SCAN, then HSE06, 18 runs (236 to 237 atoms): 2,179 to 7,702 s each on 32 vCPUs (AMD EPYC, Intel Xeon).", "single points with a core hole and no empty bands in VASP, from PBEsol's ground state, in PBEsol, then r²SCAN, 3 runs (236 to 237 atoms): 1,049 to 1,382 s each on 32 vCPUs (AMD EPYC).", "single points with a core hole and no empty bands in VASP, from PBEsol's ground state, in PBEsol (237 atoms): 548 s on 32 vCPUs (AMD EPYC)."]}